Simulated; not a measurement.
{"formula": "SnGeO4", "space_group": "Cmmm", "property": "surface energy and band edges", "of": {"face": "(1 0 0)", "termination": "O, with SnGeO2 at 1.34 Å beneath it as cut"}, "method": {"name": "r²SCAN on a slab, with HSE06 for the band edges that are marked so", "program": "dft", "known_error": "In our tests on ten faces, ionisation energies were on average 0.4 eV off in HSE06 and 0.8 in r²SCAN, and up to 1.1 and 1.7 too low (MgO), and seven faces' affinities 0.3 and 0.4 eV off on average, and up to 0.9 and 1.2; the surface energy is untested."}, "notes": ["The band edges are the crystal's own, and leave out the face's states in the gap.", "The cut breaks 10.0 Ge–O (1.87 Å) bonds per nm², for the two new faces together.", "The slab is bare and stoichiometric. A learned potential (PET-OMat) chose its cut and starting positions, from which r²SCAN relaxed it, with its middle held. A reconstruction may have been missed.", "The values leave out spin–orbit coupling.", "The remaining notes are on the crystal's structure and ground state.", "The gap of an oxide of Zn, Cd, In or tetravalent Sn in r²SCAN is often half the real one."], "structure": {"cell": {"a": 6.428, "b": 6.544, "c": 3.043}, "sites": [["Sn", "2a", 0, 0, 0], ["Ge", "2c", 0.5, 0, 0.5], ["O", "4h", 0.2084, 0, 0.5], ["O", "4i", 0, 0.3166, 0]], "relaxed_in": "r²SCAN", "starting_structure": "a calculated one from the Open Quantum Materials Database", "slab": {"atoms": 42, "thickness_A": 22.5, "surface_cell": {"a": 3.04, "b": 6.54, "gamma": 90.0}}}, "values": {"surface_energy_J_per_m2": 1.34, "ionisation_energy_eV": 8.66, "electron_affinity_eV": 6.82, "ionisation_energy_hse06_eV": 9.6, "electron_affinity_hse06_eV": 6.63, "gap_at_face_eV": 1.41, "filled_surface_states_above_valence_top_eV": 0.42, "tensile_surface_stress_averaged_over_directions_N_per_m": 1.2, "outer_atoms_move_out_from_slab_middle_A": {"O": 0.06}}, "ground_state": {"method": "r²SCAN", "program": "dft", "energy_above_hull_meV_per_atom": 51, "magnetic_order": "none"}, "notes_on_the_results": {"notes": ["The remaining notes are on the crystal's structure and ground state.", "The crystal's relaxation began in space group P2/m with 6 atoms in the primitive cell, and ended within 0.03 Å of the higher symmetry of space group Cmmm."]}, "run_times": {"this_property": ["The learned potential PET-OMat, first guess at the structure, which DFT may not use (6 atoms): 14 s on 4 vCPUs (AMD EPYC).", "The learned potential PET-OMat, screening and relaxations of candidate slabs, 3 runs (at most 128 atoms): from 37 s (1 face) to 5.2 min (13 faces) on 16 vCPUs, summing to 6.6 min.", "r²SCAN single point, 5 runs (cell with vacuum): from 18 s (42 atoms, 28 k-points) to 38 s (60 atoms, 21 k-points) on 16 vCPUs (AMD EPYC), summing to 2.1 min.", "r²SCAN single point, 8 runs: from 7 s (12 atoms, 126 k-points) to 28 s (30 atoms, 28 k-points, cell with vacuum) on 4 vCPUs (AMD EPYC), summing to 2.2 min.", "r²SCAN relaxation in a fixed cell, 6 runs (cell with vacuum): from 16 s (30 atoms, 18 k-points, 7 steps) to 42 s (60 atoms, 12 k-points, 6 steps) on 16 vCPUs (AMD EPYC), summing to 2.8 min.", "r²SCAN single point with band energies, 3 runs (cell with vacuum): from 27 s (42 atoms, 28 k-points, bands at 28 k-points) to 89 s (60 atoms, 21 k-points, bands at 23 k-points) on 16 vCPUs (AMD EPYC), summing to 2.8 min.", "r²SCAN single point with band energies (6 atoms, 128 k-points, bands at 1 k-point): 7 s on 4 vCPUs (AMD EPYC).", "HSE06 single point (6 atoms, 128 k-points): 8 s on 16 vCPUs (AMD EPYC).", "HSE06 single point, 3 runs (8 k-points, cell with vacuum): from 2.2 min (30 atoms) to 4.6 min (36 atoms) on 16 vCPUs (AMD EPYC), summing to 9.3 min.", "Together these used 6.5 vCPU-hours.", "These runs were for 3 cuts of its faces together."]}}